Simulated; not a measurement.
{"series": "on α-cristobalite SiO₂(101) with 4.9 single silanols per nm²: first GaMe₃ binds at O–H and loses Me as CH₄; then H₂O replaces the grafted group's Me with OH, releasing CH₄ (twice); and in this step HfL₄ binds at the grafted group's O–H and loses L as HL", "what_changes": "the ligand L", "about": "These values are gathered from the members' own records, and the series may have further members that aren't given here. A pair of members is compared in the methods that have both. The methods disagree on it if two put it in opposite orders, each by more than any stated margin, and it's otherwise too close to tell if one is within that margin. Signs are counted likewise. A percentage is null where the mean size is within the margin. Agreement between methods doesn't show that they're right.", "quantities": [{"quantity": "the largest rise on the whole way from the reactants to the products, any desorption included, in eV", "methods_and_checks": ["Plane-wave PAW DFT on slabs in the DFT code, with no zero-point terms. A learned potential proposed the structures, r²SCAN+rVV10 converged them, and any other method is a single point on those. This sort of step missed our check against measurements. Against 4 measured apparent activation energies, of silanes with silica's OH and of water with Al–CH₃, with zero-point terms added, r²SCAN+rVV10 was off by 0.27 eV on average (31% of their mean size), and too low in 2. On the same structures the error was 0.26 eV (30%) in HSE06-D3(BJ), 0.28 eV (33%) in rev-vdW-DF2, 0.48 eV (56%) in RPBE. Of 5 differences over 0.3 eV between those cases, r²SCAN+rVV10 had the right sign in 3, and was off by 0.45 eV (55%) on average. One reference was measured in supercritical CO₂, and one is our slope through two measured rates. No barrier of a metal precursor, or on a nitride, was checked. As a rough test of energies, one molecule's ligand exchanges in r²SCAN+rVV10 released this share of a whole cycle's measured heat, which includes the film's condensation: 72% for Al₂O₃. RPBE has no dispersion term, so can put a state that dispersion binds, as it does a large adsorbed molecule, far too high. The methods' agreement is therefore also counted without it."], "members": [{"member": "Cl", "note": "Its own record lists a doubt. It counts from a metastable form of the surface, which other members may not. In such a lowest product the bridging O usually keeps an H, and the graft can gain a further bond to the surface, which the value includes.", "r²SCAN+rVV10": 1.37, "HSE06-D3(BJ)": 1.36, "rev-vdW-DF2": 1.2, "RPBE": 0.89, "ωB97M-V": 1.34}, {"member": "NMe₂", "note": "Its own record lists a doubt. It counts from a metastable form of the surface, which other members may not. Its largest rise ends at a product far above its lowest. In such a lowest product the bridging O usually keeps an H, and the graft can gain a further bond to the surface, which the value includes.", "r²SCAN+rVV10": 1.7, "HSE06-D3(BJ)": 1.65, "rev-vdW-DF2": 1.57, "RPBE": 0.54, "ωB97M-V": 1.76}], "agreement": {"margin": 0.03, "all methods but RPBE": {"on_each_member's_sign": {"agree": 2, "disagree": 0}, "on_each_pair's_order": {"agree": 1, "disagree": 0}}, "all methods": {"on_each_member's_sign": {"agree": 2, "disagree": 0}, "on_each_pair's_order": {"agree": 0, "disagree": 1}}, "HSE06-D3(BJ) against r²SCAN+rVV10": {"on_each_member's_sign": {"agree": 2, "disagree": 0}, "on_each_pair's_order": {"agree": 1, "disagree": 0}, "mean_difference": -0.03, "mean_absolute_difference_as_percent_of_the_mean_size": 2.0, "mean_absolute_difference_in_changes_between_members_as_percent_of_their_mean_size": 12.1}, "rev-vdW-DF2 against r²SCAN+rVV10": {"on_each_member's_sign": {"agree": 2, "disagree": 0}, "on_each_pair's_order": {"agree": 1, "disagree": 0}, "mean_difference": -0.15, "mean_absolute_difference_as_percent_of_the_mean_size": 9.8, "mean_absolute_difference_in_changes_between_members_as_percent_of_their_mean_size": 12.1}, "ωB97M-V against r²SCAN+rVV10": {"on_each_member's_sign": {"agree": 2, "disagree": 0}, "on_each_pair's_order": {"agree": 1, "disagree": 0}, "mean_difference": 0.015, "mean_absolute_difference_as_percent_of_the_mean_size": 2.9, "mean_absolute_difference_in_changes_between_members_as_percent_of_their_mean_size": 27.3}, "RPBE against r²SCAN+rVV10": {"on_each_member's_sign": {"agree": 2, "disagree": 0}, "on_each_pair's_order": {"agree": 0, "disagree": 1}, "mean_difference": -0.82, "mean_absolute_difference_as_percent_of_the_mean_size": 53.4, "mean_absolute_difference_in_changes_between_members_as_percent_of_their_mean_size": 206.1}}}, {"quantity": "the saddle's energy from the gas, in eV", "methods_and_checks": ["Plane-wave PAW DFT on slabs in the DFT code, with no zero-point terms. A learned potential proposed the structures, r²SCAN+rVV10 converged them, and any other method is a single point on those. This sort of step missed our check against measurements. Against 4 measured apparent activation energies, of silanes with silica's OH and of water with Al–CH₃, with zero-point terms added, r²SCAN+rVV10 was off by 0.27 eV on average (31% of their mean size), and too low in 2. On the same structures the error was 0.26 eV (30%) in HSE06-D3(BJ), 0.28 eV (33%) in rev-vdW-DF2, 0.48 eV (56%) in RPBE. Of 5 differences over 0.3 eV between those cases, r²SCAN+rVV10 had the right sign in 3, and was off by 0.45 eV (55%) on average. One reference was measured in supercritical CO₂, and one is our slope through two measured rates. No barrier of a metal precursor, or on a nitride, was checked. As a rough test of energies, one molecule's ligand exchanges in r²SCAN+rVV10 released this share of a whole cycle's measured heat, which includes the film's condensation: 72% for Al₂O₃. RPBE has no dispersion term, so can put a state that dispersion binds, as it does a large adsorbed molecule, far too high. The methods' agreement is therefore also counted without it."], "members": [{"member": "Cl", "note": "Its own record lists a doubt. It counts from a metastable form of the surface, which other members may not. In such a lowest product the bridging O usually keeps an H, and the graft can gain a further bond to the surface, which the value includes.", "r²SCAN+rVV10": -0.73, "HSE06-D3(BJ)": -0.74, "rev-vdW-DF2": -0.53, "RPBE": 0.55, "ωB97M-V": -0.8}, {"member": "NMe₂", "note": "Its own record lists a doubt. It counts from a metastable form of the surface, which other members may not. Its largest rise ends at a product far above its lowest. In such a lowest product the bridging O usually keeps an H, and the graft can gain a further bond to the surface, which the value includes.", "r²SCAN+rVV10": -1.65, "HSE06-D3(BJ)": -1.65, "rev-vdW-DF2": -1.45, "RPBE": -0.06, "ωB97M-V": -1.61}], "agreement": {"margin": 0.03, "all methods but RPBE": {"on_each_member's_sign": {"agree": 2, "disagree": 0}, "on_each_pair's_order": {"agree": 1, "disagree": 0}}, "all methods": {"on_each_member's_sign": {"agree": 1, "disagree": 1}, "on_each_pair's_order": {"agree": 1, "disagree": 0}}, "HSE06-D3(BJ) against r²SCAN+rVV10": {"on_each_member's_sign": {"agree": 2, "disagree": 0}, "on_each_pair's_order": {"agree": 1, "disagree": 0}, "mean_difference": -0.005, "mean_absolute_difference_as_percent_of_the_mean_size": 0.4, "mean_absolute_difference_in_changes_between_members_as_percent_of_their_mean_size": 1.1}, "rev-vdW-DF2 against r²SCAN+rVV10": {"on_each_member's_sign": {"agree": 2, "disagree": 0}, "on_each_pair's_order": {"agree": 1, "disagree": 0}, "mean_difference": 0.2, "mean_absolute_difference_as_percent_of_the_mean_size": 16.8, "mean_absolute_difference_in_changes_between_members_as_percent_of_their_mean_size": 0.0}, "ωB97M-V against r²SCAN+rVV10": {"on_each_member's_sign": {"agree": 2, "disagree": 0}, "on_each_pair's_order": {"agree": 1, "disagree": 0}, "mean_difference": -0.015, "mean_absolute_difference_as_percent_of_the_mean_size": 4.6, "mean_absolute_difference_in_changes_between_members_as_percent_of_their_mean_size": 12.0}, "RPBE against r²SCAN+rVV10": {"on_each_member's_sign": {"agree": 1, "disagree": 1}, "on_each_pair's_order": {"agree": 1, "disagree": 0}, "mean_difference": 1.44, "mean_absolute_difference_as_percent_of_the_mean_size": 120.6, "mean_absolute_difference_in_changes_between_members_as_percent_of_their_mean_size": 33.7}}}, {"quantity": "the reaction energy, in eV", "methods_and_checks": ["Plane-wave PAW DFT on slabs in the DFT code, with no zero-point terms. A learned potential proposed the structures, r²SCAN+rVV10 converged them, and any other method is a single point on those. This sort of step missed our check against measurements. Against 4 measured apparent activation energies, of silanes with silica's OH and of water with Al–CH₃, with zero-point terms added, r²SCAN+rVV10 was off by 0.27 eV on average (31% of their mean size), and too low in 2. On the same structures the error was 0.26 eV (30%) in HSE06-D3(BJ), 0.28 eV (33%) in rev-vdW-DF2, 0.48 eV (56%) in RPBE. Of 5 differences over 0.3 eV between those cases, r²SCAN+rVV10 had the right sign in 3, and was off by 0.45 eV (55%) on average. One reference was measured in supercritical CO₂, and one is our slope through two measured rates. No barrier of a metal precursor, or on a nitride, was checked. As a rough test of energies, one molecule's ligand exchanges in r²SCAN+rVV10 released this share of a whole cycle's measured heat, which includes the film's condensation: 72% for Al₂O₃. RPBE has no dispersion term, so can put a state that dispersion binds, as it does a large adsorbed molecule, far too high. The methods' agreement is therefore also counted without it."], "members": [{"member": "Cl", "note": "Its own record lists a doubt. It counts from a metastable form of the surface, which other members may not. In such a lowest product the bridging O usually keeps an H, and the graft can gain a further bond to the surface, which the value includes.", "r²SCAN+rVV10": -0.89, "HSE06-D3(BJ)": -0.92, "rev-vdW-DF2": -0.74, "RPBE": -0.38, "ωB97M-V": -0.96}, {"member": "NMe₂", "note": "Its own record lists a doubt. It counts from a metastable form of the surface, which other members may not. Its largest rise ends at a product far above its lowest. In such a lowest product the bridging O usually keeps an H, and the graft can gain a further bond to the surface, which the value includes.", "r²SCAN+rVV10": -2.28, "HSE06-D3(BJ)": -2.13, "rev-vdW-DF2": -1.93, "RPBE": -0.39, "ωB97M-V": -2.35}], "agreement": {"margin": 0.03, "all methods but RPBE": {"on_each_member's_sign": {"agree": 2, "disagree": 0}, "on_each_pair's_order": {"agree": 1, "disagree": 0}}, "all methods": {"on_each_member's_sign": {"agree": 2, "disagree": 0}, "on_each_pair's_order": {"agree": 0, "disagree": 0, "too_close_to_tell": 1}}, "HSE06-D3(BJ) against r²SCAN+rVV10": {"on_each_member's_sign": {"agree": 2, "disagree": 0}, "on_each_pair's_order": {"agree": 1, "disagree": 0}, "mean_difference": 0.06, "mean_absolute_difference_as_percent_of_the_mean_size": 5.7, "mean_absolute_difference_in_changes_between_members_as_percent_of_their_mean_size": 12.9}, "rev-vdW-DF2 against r²SCAN+rVV10": {"on_each_member's_sign": {"agree": 2, "disagree": 0}, "on_each_pair's_order": {"agree": 1, "disagree": 0}, "mean_difference": 0.25, "mean_absolute_difference_as_percent_of_the_mean_size": 15.8, "mean_absolute_difference_in_changes_between_members_as_percent_of_their_mean_size": 14.4}, "ωB97M-V against r²SCAN+rVV10": {"on_each_member's_sign": {"agree": 2, "disagree": 0}, "on_each_pair's_order": {"agree": 1, "disagree": 0}, "mean_difference": -0.07, "mean_absolute_difference_as_percent_of_the_mean_size": 4.4, "mean_absolute_difference_in_changes_between_members_as_percent_of_their_mean_size": 0.0}, "RPBE against r²SCAN+rVV10": {"on_each_member's_sign": {"agree": 2, "disagree": 0}, "on_each_pair's_order": {"agree": 0, "disagree": 0, "too_close_to_tell": 1}, "mean_difference": 1.2, "mean_absolute_difference_as_percent_of_the_mean_size": 75.7, "mean_absolute_difference_in_changes_between_members_as_percent_of_their_mean_size": 99.3}}}]}